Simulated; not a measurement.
{"formula": "VS3", "space_group": "P2_1/m", "property": "one free layer's structure and bands, and the energy to peel it off the crystal", "method": {"name": "r²SCAN+rVV10, with HSE06 for the gap that is marked so", "program": "dft", "known_error": "Layers with moments or a Hubbard U are all but untested against measurement, and in our tests of r²SCAN+rVV10 on others its exfoliation energies lay within the wide scatter of measurements for three crystals and 35% under the one measurement for a fourth, the gaps of 11 monolayers were on average a fifth narrower than tunnelling spectra give on a substrate (which itself narrows them), and the ionisation energies of three dichalcogenides were within 0.15 eV of the usual values on a substrate, so that with the narrow gaps their affinities came out 0.4 to 0.6 eV too large, while wide-gap BN's ionisation energy was 1.5 eV too small. Those tests were all without HSE06."}, "notes": ["The gap is called direct or indirect in the zone of the layer's magnetic cell.", "Here k is in the reciprocal vectors of the layer's cell.", "The layer's values leave out spin–orbit coupling.", "The free layer keeps the order of spins that it has within the crystal, and no other was tried.", "The shortest contact between the crystal's layers is S–S.", "The layer was relaxed with about 14 Å of vacuum between its images, keeping its symmetry, and wasn't tested for distortions or unstable vibrations. Its cell is converged to about 0.3% by its stress, with any steps made between relaxations in fixed cells.", "The space group and the ground state are the bulk crystal's, as are the sizes of the errors in the later notes, though their warnings about the method hold for the layer too.", "The remaining notes are on the crystal's structure and ground state.", "Without a U, the gap in r²SCAN+rVV10 of a compound with moments on an open d shell can be several times too narrow.", "r²SCAN+rVV10 can choose the wrong magnetic order, or give one to a crystal that really has none."], "caution": "Some of these results are doubtful; see the notes after them.", "structure": {"free_layer": {"layer_group_in_its_standard_setting": "pmmn", "cell": {"a": 5.902, "b": 5.902, "gamma": 111.23}, "columns": ["element", "x", "y", "height_Å", "moment_within_its_sphere_μB"], "atoms": [["V", 0.25, 0.0, -1.321, -1.07], ["V", 0.75, 0.5, -1.321, 1.07], ["V", 0.25, 0.5, 1.321, -1.07], ["V", 0.75, 0.0, 1.321, 1.07], ["S", 0.1023, 0.6477, -2.822, 0.0], ["S", 0.3977, 0.3523, -2.822, 0.0], ["S", 0.6023, 0.1477, -2.822, 0.0], ["S", 0.8977, 0.8523, -2.822, 0.0], ["S", 0.0, 0.25, -0.408, 0.0], ["S", 0.5, 0.75, -0.408, 0.0], ["S", 0.0, 0.75, 0.408, 0.0], ["S", 0.5, 0.25, 0.408, 0.0], ["S", 0.1023, 0.1477, 2.822, 0.0], ["S", 0.3977, 0.8523, 2.822, 0.0], ["S", 0.6023, 0.6477, 2.822, 0.0], ["S", 0.8977, 0.3523, 2.822, 0.0]], "relaxed_in": "r²SCAN+rVV10"}, "bulk_crystal": {"cell": {"a": 4.859, "b": 3.341, "c": 8.851, "beta": 97.57}, "sites": [["V", "2e", 0.2143, 0.25, 0.3495], ["S", "2e", 0.0349, 0.25, 0.8182], ["S", "2e", 0.6263, 0.25, 0.8242], ["S", "2e", 0.7382, 0.25, 0.4535]], "relaxed_in": "r²SCAN+rVV10", "starting_structure": "a calculated one from the Alexandria database"}}, "values": {"exfoliation_energy_meV_per_Å2": 22.1, "exfoliation_energy_meV_per_atom": 45, "layer_band_gap_eV": 0.59, "layer_gap_is_direct": false, "layer_least_direct_gap_eV": 0.88, "layer_valence_top_at": "k = (0.5, 0)", "layer_conduction_bottom_at": "a point near k = (0.44, −0.44)", "layer_band_gap_hse06_eV": 1.57, "layer_ionisation_energy_eV": 5.26, "layer_electron_affinity_eV": 4.67, "layer_magnetic_order": "antiferromagnetic", "layer_thickness_between_outermost_nuclei_Å": 5.64, "layer_strain_when_freed_percent": {"least": -0.2, "greatest": 0.2}, "layer_spacing_in_the_crystal_Å": 8.77, "shortest_contact_between_layers_Å": 3.68}, "ground_state": {"method": "r²SCAN+rVV10", "program": "dft", "energy_above_hull_meV_per_atom": 23, "magnetic_order": "antiferromagnetic"}, "notes_on_the_results": {"notes": ["Where the edges lie is less sure than the gap, since other valleys may come close.", "In HSE06, by the DFT code, at the same positions and without spin–orbit coupling, the layer's gap is 1.57 eV. The crystal's gap in HSE06 is 1.54 eV.", "The cell given is the layer's magnetic one, with 2 times the area of its chemical cell.", "The remaining notes are on the crystal's structure and ground state.", "Learned potentials relaxed some other structures of this formula and put them higher, and DFT didn't calculate them, so one may still be lower."]}, "run_times": {"this_property": ["r²SCAN+rVV10 single point, 8 runs (16 atoms, spin-polarised): from 9 s (36 k-points, cell with vacuum) to 17 s (180 k-points) on 16 vCPUs (AMD EPYC), summing to 1.8 min.", "r²SCAN+rVV10 relaxation in a fixed cell, 5 runs (16 atoms, 36 k-points, spin-polarised, cell with vacuum): from 11 s (4 steps) to 18 s (5 steps) on 16 vCPUs (AMD EPYC), summing to 67 s.", "r²SCAN+rVV10 single point with band energies, 3 runs (16 atoms, 36 k-points, spin-polarised, cell with vacuum): from 16 s (bands at 50 k-points) to 35 s (bands at 138 k-points) on 16 vCPUs (AMD EPYC), summing to 68 s.", "HSE06 single point with band energies (16 atoms, 16 k-points, bands at 5 k-points, spin-polarised, cell with vacuum): 38 s on 32 vCPUs (AMD EPYC).", "HSE06 single point with band energies (16 atoms, 24 k-points, bands at 2 k-points, spin-polarised): 28 s on 16 vCPUs (AMD EPYC).", "Together these used 92 vCPU-minutes."]}}